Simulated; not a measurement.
{"formula": "Sr3MoO6", "space_group": "C2/m", "property": "Seebeck coefficient against doping and temperature", "of": {"carriers": "electrons"}, "method": {"name": "Boltzmann equation at a constant relaxation time, on HSE06's bands with spin–orbit coupling, as our own script fitted them to its levels and r²SCAN's", "program": "The DFT code and BoltzTraP2 26.3.1", "known_error": "In our only tests with gaps over 1 eV in r²SCAN, on three oxides and TiCoSb, whose gaps reach 2.2 eV, it fell short of all 14 measured coefficients, typically by a third."}, "notes": ["BoltzTraP2 interpolated the bands from 183 k-points that symmetry leaves distinct, and misses further points near the edges by about 2 meV.", "Each mass is that of one parabolic band with as many electrons and the same conductivity or Seebeck coefficient.", "The values without an axis are for grains of all orientations side by side. In so low a symmetry the axes are the conductivity's principal ones, which are found anew at each doping and temperature.", "While one sign of carrier conducts, the coefficient depends on how the relaxation time changes with energy, and not on its length. The second set of values has scattering in proportion to the density of states, which in doped crystals missed measurements by more, nearly always falling short, and sometimes had the wrong sign.", "Doping only moves the Fermi level in the static crystal's bands, which is crude at 10²¹ per cm³. Phonon drag and polarons are left out, and whether the crystal can be so doped or so heated isn't calculated.", "The remaining notes are on the crystal's structure and ground state.", "The gap in r²SCAN is typically 20 to 30% too narrow, by our tests."], "caution": "Some of these results are doubtful; see the notes after them.", "values": {"net_doping_per_cm3": [1e+18, 1e+19, 1e+20, 1e+21], "seebeck_coefficient_microvolt_per_K": {"300 K": [-534, -339, -169, -85], "600 K": [-676, -479, -290, -138], "900 K": [-745, -546, -351, -170]}, "seebeck_coefficient_with_scattering_by_density_of_states_microvolt_per_K": {"300 K": [-461, -267, -94, -18], "600 K": [-566, -368, -180, -48], "900 K": [-638, -440, -247, -83]}, "seebeck_coefficient_by_axis_microvolt_per_K": {"best conducting": {"300 K": [-533, -338, -166, -81], "600 K": [-668, -471, -282, -131], "900 K": [-737, -539, -344, -165]}, "second": {"300 K": [-533, -337, -167, -83], "600 K": [-672, -474, -286, -135], "900 K": [-740, -542, -347, -166]}, "third": {"300 K": [-544, -350, -190, -99], "600 K": [-710, -513, -324, -158], "900 K": [-772, -574, -378, -189]}}, "conductivity_over_relaxation_time_1e18_per_ohm_m_s": {"300 K": [0.025, 0.25, 2.4, 20], "600 K": [0.021, 0.21, 2.1, 18], "900 K": [0.018, 0.17, 1.7, 15]}, "conductivity_over_relaxation_time_by_axis_1e18_per_ohm_m_s": {"best conducting": {"300 K": [0.038, 0.38, 3.7, 29], "600 K": [0.032, 0.32, 3.1, 26], "900 K": [0.025, 0.25, 2.5, 21]}, "second": {"300 K": [0.026, 0.26, 2.5, 21], "600 K": [0.022, 0.22, 2.2, 18], "900 K": [0.018, 0.18, 1.7, 15]}, "third": {"300 K": [0.0095, 0.094, 0.93, 12], "600 K": [0.01, 0.1, 1.0, 11], "900 K": [0.0095, 0.095, 0.95, 9.2]}}, "fermi_level_above_the_conduction_band_bottom_eV": {"300 K": [-0.09, -0.03, 0.05, 0.18], "600 K": [-0.26, -0.14, -0.01, 0.15], "900 K": [-0.46, -0.28, -0.1, 0.11]}, "conductivity_mass_in_electron_masses": {"300 K": [1.1, 1.1, 1.2, 1.4], "600 K": [1.3, 1.3, 1.3, 1.6], "900 K": [1.6, 1.6, 1.6, 1.9]}, "seebeck_mass_in_electron_masses": {"300 K": [1.4, 1.4, 1.6, 3.0], "600 K": [2.1, 2.1, 2.2, 2.7], "900 K": [2.3, 2.3, 2.4, 2.5]}, "highest_power_factor_over_relaxation_time_1e10_W_per_m_K2_s": {"300 K": 15, "600 K": 34, "900 K": 44}, "doping_at_that_power_factor_per_cm3": {"300 K": 1e+21, "600 K": 1e+21, "900 K": 1e+21}, "seebeck_coefficient_at_that_power_factor_microvolt_per_K": {"300 K": -85, "600 K": -140, "900 K": -170}, "with_a_coefficient_of_at_least_100_microvolt_per_K": {"highest_power_factor_over_relaxation_time_1e10_W_per_m_K2_s": {"300 K": 14}, "doping_at_that_power_factor_per_cm3": {"300 K": 6e+20}, "seebeck_coefficient_at_that_power_factor_microvolt_per_K": {"300 K": -100}}, "gap_of_these_bands_eV": 3.59}, "structure": {"cell": {"a": 10.072, "b": 5.887, "c": 5.981, "beta": 123.44}, "sites": [["Sr", "2a", 0, 0, 0], ["Sr", "4i", 0.2442, 0, 0.7227], ["Mo", "2d", 0, 0.5, 0.5], ["O", "4i", 0.2882, 0, 0.1796], ["O", "8j", 0.064, 0.271, 0.3481]], "relaxed_in": "r²SCAN", "starting_structure": "a calculated one from the Alexandria database"}, "ground_state": {"method": "r²SCAN", "program": "dft", "energy_above_hull_meV_per_atom": 32, "magnetic_order": "none"}, "notes_on_the_results": {"notes": ["The bands are r²SCAN's, corrected by a fit to HSE06's own levels at 58 k-points. Near the edges the fit misses a point that is left out of it by about 4 meV, on average.", "The bands have a gap of 3.59 eV, against a gap of 2.58 eV in r²SCAN with spin–orbit coupling.", "Within 0.3 eV of their bottom, the conduction bands have minima at the zone-boundary point k = (1, 0, 0) (one valley), at the zone-boundary point k = (0.5, 0.5, −0.5) (2 valleys, 0.12 eV higher) and at Γ (one valley, 0.19 eV higher). Here k is in the reciprocal axes of the conventional cell. Valleys with a barrier of under 15 meV between them count as one.", "The highest power factor is sought among the dopings of 10¹⁷ to 10²¹ per cm³ that give the coefficient the carriers' own sign, and leave the Fermi level within 0.5 eV of the gap. At 300 and 900 K it is still rising at one of those limits. At 300 K its coefficient is under 100 μV/K in size, so the carriers' own conduction of heat would leave a poor thermoelectric.", "The remaining notes are on the crystal's structure and ground state.", "The crystal lies 32 meV per atom above another structure of this formula, one built by analogy with a form of Sr₃WO₆, in space group P1."]}, "run_times": {"this_property": ["r²SCAN+SOC single point with band energies, 4 runs (10 atoms, 4×4×4 k-mesh): from 7 s (bands at 12 k-points) to 20 s (bands at 123 k-points) on 16 vCPUs (AMD EPYC), summing to 50 s.", "Gaussian-process model of a hybrid's correction to the bands, 3 runs: 1 to 3 s each on 4 vCPUs (AMD EPYC), summing to 6 s.", "HSE06+SOC single point with band energies, 2 runs (10 atoms, 3×3×3 k-mesh, light settings): 47 s (bands at 28 k-points) and 53 s (bands at 20 k-points) on 16 vCPUs (AMD EPYC).", "BoltzTraP2, band interpolation and Boltzmann transport (10 atoms, 12 bands, 183 irreducible k-points): 8 s on 4 vCPUs (AMD EPYC).", "BoltzTraP2, band interpolation and search for valleys (10 atoms, 12 bands, 183 irreducible k-points): 3 s on 4 vCPUs (AMD EPYC).", "Together these used 41 vCPU-minutes."]}}